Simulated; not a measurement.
{"material": "amorphous Sn₅₈Ge₂₈In₁₄ oxide", "nominal_atomic_percent": {"Ge": 9.56, "In": 4.78, "O": 65.87, "Sn": 19.8}, "how_its_cells_were_made": "The learned potential PET-MAD-S 1.6 cooled 6 melts of about 101 atoms (starting temperature 3200 to 4000 K) at 71 to 89 K/ps, with its pressure corrected to DFT's, to 45% of their starting temperature, and then to 300 K in a few ps. VASP, in r²SCAN+rVV10 without spin, then relaxed each glass's atoms and volume at 0 K. Springs kept the hot anions from pairing. So fast a quench leaves more disorder than a real glass has, and the composition may really crystallise or unmix.", "cell": "Number 6 of 6. One cell's values scatter about the glass's.", "atoms_in_the_cell": {"Ge": 10, "In": 4, "O": 66, "Sn": 20}, "structure": {"method": "A learned potential's quench, last relaxed in r²SCAN+rVV10 by our DFT code.", "cubic_cell_side_angstrom": 10.824, "positions_angstrom": {"Ge": [[3.31, 5.81, 4.11], [8.11, 8.82, 10.37], [3.82, 3.02, 5.53], [2.97, 9.81, 3.82], [10.32, 7.39, 8.33], [9.8, 2.03, 4.03], [3.79, 8.17, 1.22], [2.56, 6.34, 9.19], [0.95, 0.16, 0.46], [0.66, 10.17, 6.69]], "In": [[6.59, 4.58, 4.77], [2.33, 2.28, 2.64], [4.21, 1.62, 10.68], [6.36, 9.17, 4.97]], "O": [[9.66, 4.69, 0.83], [3.75, 3.17, 1.17], [1.38, 3.36, 9.6], [10.67, 6.86, 1.85], [9.22, 3.19, 9.1], [3.52, 7.75, 8.61], [8.24, 8.26, 6.19], [6.77, 2.7, 7.77], [6.52, 10.66, 3.47], [2.72, 7.01, 5.3], [9.02, 2.44, 5.56], [9.06, 0.6, 3.31], [5.88, 0.79, 9.43], [6.88, 10.64, 6.4], [0.79, 6.82, 9.43], [0.56, 0.95, 7.56], [0.64, 1.46, 3.79], [2.38, 0.86, 1.09], [5.18, 8.67, 2.37], [8.66, 0.83, 8.3], [5.0, 4.29, 6.16], [9.99, 10.52, 5.78], [7.96, 5.56, 3.25], [0.22, 9.82, 1.66], [8.86, 6.5, 8.58], [2.42, 5.51, 7.64], [5.74, 3.39, 10.13], [2.6, 8.71, 2.47], [1.4, 9.59, 10.23], [6.1, 5.86, 8.61], [3.73, 5.11, 9.7], [2.8, 0.85, 9.29], [10.55, 1.17, 10.67], [7.82, 10.43, 0.21], [1.0, 3.47, 1.57], [7.39, 7.91, 3.72], [2.35, 5.62, 2.7], [4.19, 9.31, 4.96], [5.64, 7.65, 6.38], [4.05, 3.04, 3.74], [3.54, 0.57, 3.41], [7.47, 8.82, 8.71], [2.57, 4.45, 5.09], [4.49, 10.03, 7.65], [6.82, 3.02, 3.39], [2.54, 2.0, 6.12], [4.68, 6.61, 1.22], [10.18, 8.27, 4.0], [10.76, 6.88, 6.68], [2.51, 7.3, 0.21], [10.69, 5.53, 4.47], [4.31, 9.45, 0.05], [1.45, 9.91, 4.76], [9.77, 8.33, 10.25], [4.09, 2.61, 8.05], [8.2, 2.38, 0.64], [5.5, 1.05, 1.43], [6.57, 5.08, 1.23], [0.46, 3.59, 7.0], [7.88, 5.69, 5.94], [7.15, 8.06, 0.82], [2.07, 9.33, 7.3], [9.63, 3.48, 3.1], [5.16, 1.68, 5.55], [5.07, 5.88, 3.82], [10.36, 9.18, 7.89]], "Sn": [[0.61, 8.01, 0.54], [0.32, 5.09, 2.5], [10.57, 3.16, 10.71], [9.02, 6.88, 4.67], [3.18, 9.72, 9.17], [8.54, 9.95, 7.26], [5.34, 4.14, 8.23], [4.73, 4.71, 0.55], [7.25, 6.96, 7.48], [10.52, 10.12, 3.67], [6.43, 6.83, 2.35], [5.53, 0.96, 7.41], [5.44, 1.52, 3.46], [9.76, 2.31, 7.36], [7.48, 2.05, 9.66], [3.75, 8.22, 6.6], [6.35, 10.07, 1.51], [2.02, 2.37, 8.03], [1.07, 5.35, 6.17], [8.06, 3.9, 1.9]]}}, "density": {"method": "The volume that VASP's r²SCAN+rVV10 gave after the learned potential's quench.", "known_error": "It was 4% from the measured density (root mean square) in 45 oxide glasses and dense films.", "g_per_cm3": 6.04}, "thermal_conductivity": {"method": "Calculated by the harmonic theory of Allen and Feldman, in r²SCAN+rVV10 without spin, by our plane-wave PAW DFT code. That relaxed the cell's atoms again at its volume, to 0.003 eV/Å, and found its force constants by perturbation theory, at 500 eV and Γ. They were interpolated to 4×4×4 wavevectors, with the long-ranged forces of the Born charges. A mode's diffusivity sums its couplings to the others by the heat flux, and we gave that sum's delta function a Gaussian's standard deviation of 1.1 meV, which is four spacings of the lower half of the modes. The modes have Bose–Einstein statistics, and the structure is frozen at every temperature. Anharmonicity, the long free paths of sound waves, any electrons' heat and a film's interfaces are left out.", "known_error": "It usually reads low, and it failed its check on films. For about 55 bulk oxide glasses at room temperature, it gave a median 0.8 of the measured value, and 0.65 to 1.1 for eight in ten. About a quarter of those were measured as diffusivities, which we multiplied by our own heat capacities. For 19 oxide and nitride films the median was 0.8 too, but that range was 0.5 to 1.6, and it predicted the changes between one laboratory's films no better than assuming none. In–Zn and In–Ga–Zn oxides read 0.45 to 0.75, and no oxide of Hf or Zr could be checked. Other temperatures are nearly unchecked, and the cold values can be much lower still, as Si₃N₄'s was at 100 K.", "cautions": ["Some of these results are doubtful; see the notes after them."], "at_300_k_w_per_m_k": 0.749, "along_x_y_and_z_at_300_k_w_per_m_k": [0.725, 0.708, 0.814], "by_temperature_w_per_m_k": {"100 K": 0.418, "150 K": 0.551, "200 K": 0.641, "250 K": 0.704, "300 K": 0.749, "400 K": 0.805, "500 K": 0.837, "600 K": 0.856}, "notes_on_the_results": {"cautions": ["In this cell, some interpolated modes away from Γ are imaginary, and are left out."]}}, "dielectric_response": {"method": "Perturbation theory in r²SCAN+rVV10 by our DFT code, on a shifted 2×2×2 mesh, with the ions' part from the harmonic modes at Γ. One soft mode can dominate that part in a cell.", "known_error": "These weren't themselves checked against measurements. In 356 oxide cells both constants were a median 2% above those of a method in VASP, whose static constant erred by about 25% against measured oxides. That one was 1.6 to 1.8 times too high for five of nine films with much La or Zr, and only 0.4 to 0.6 of the four highest measured constants, those of Nb₂O₅, SrTa₂O₆, LaLuO₃ and a bismuth borate.", "electronic_dielectric_constant": 3.98, "static_dielectric_constant": 15.7, "mean_born_charges_e": {"Ge": 3.59, "In": 3.36, "O": -2.0, "Sn": 4.13}}, "run_times": ["r²SCAN+rVV10 relaxation, perturbation theory with a field and Allen–Feldman sums in our DFT code (100 atoms): 735 s on 16 vCPUs (AMD EPYC)."]}